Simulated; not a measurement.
{"formula": "CsLiMgS2", "space_group": "C2/m", "property": "refractive index and optical absorption", "method": {"name": "r²SCAN+rVV10 by independent particles, moved to HSE06's gap, without excitons, local fields, phonons or spin–orbit coupling", "program": "dft", "known_error": "In our tests on 54 crystals with direct gaps over 1.2 eV, it missed the refractive index measured below the gap by 3% on average, while Abbe numbers were about a quarter too high, and absorption near the edge was often only half the measured."}, "notes": ["The remaining notes are on the crystal's structure and ground state.", "The gap in r²SCAN+rVV10 is typically 20 to 30% too narrow, by our tests."], "structure": {"cell": {"a": 13.304, "b": 4.116, "c": 10.349, "beta": 119.42}, "sites": [["Cs", "4i", 0.1661, 0, 0.1302], ["Li", "4i", 0.3424, 0, 0.5586], ["Mg", "4i", 0.0296, 0, 0.6678], ["S", "4i", 0.1599, 0, 0.5642], ["S", "4i", 0.4678, 0, 0.2002]], "relaxed_in": "r²SCAN+rVV10", "starting_structure": "a calculated one from the Alexandria database"}, "values": {"refractive_index_at_long_wavelengths": 1.94, "electronic_permittivity": 3.78, "refractive_index_at_589_nm": 2.0, "refractive_index_at_589_nm_by_polarisation": {"along b": 2.0, "at 24° from c": 2.0, "at 54° from a": 2.01}, "birefringence_at_long_wavelengths": 0.013, "birefringence_at_589_nm": 0.013, "abbe_number": 24, "onset_of_direct_absorption_at_1_per_μm_eV": 4.37, "onset_above_band_gap_eV": 0.07, "onset_of_direct_absorption_at_10_per_μm_eV": 5.07, "direct_absorption_at_589_nm_per_μm": 0, "efficiency_of_an_ideal_solar_cell_0.5_μm_thick_by_direct_absorption_percent": 0.0}, "ground_state": {"method": "r²SCAN+rVV10", "program": "dft", "energy_above_hull_meV_per_atom": 21, "magnetic_order": "none"}, "notes_on_the_results": {"notes": ["Every transition is moved up by 0.51 eV, which makes the least direct gap 4.30 eV, as in HSE06. That is also its band gap.", "The transition across r²SCAN+rVV10's least direct gap, at Γ, is allowed: its Kane energy 2|p|²/m is 1.22 eV, as a mean over polarisations. Another strong transition lies only 0.07 eV higher, and isn't counted.", "The polarisations' onsets lie close together: their spread, from where one reaches 1 per μm to where all do, is 0.06 eV.", "Up to 11 eV, the mean ε₂, smoothed by 0.1 eV, has peaks of 6.2 at 6.6 eV and 6.5 at 8.2 eV.", "The onsets share the error of HSE06's gap. In our tests on crystals other than halides to which it gave 4 to 6 eV, HSE06 missed 14 measured band gaps by 0.4 eV on average, nearly always too narrow, and 28 edges of absorption by as much, either way.", "The remaining notes are on the crystal's structure and ground state.", "The crystal lies 21 meV per atom above another structure of this formula, one from OQMD in space group I-4m2."]}, "run_times": {"this_property": ["HSE06 single point with band energies (10 atoms, 24 k-points, bands at 2 k-points): 8 s on 16 vCPUs (Intel Xeon).", "r²SCAN+rVV10 single point with independent-particle optics (10 atoms, 81 k-points, 80 bands, k·p interpolation between the k-points): 19 s on 4 vCPUs (AMD EPYC).", "r²SCAN+rVV10 single point with independent-particle optics (10 atoms, 81 k-points, 1 k-point for the optics, 24 empty bands): 12 s on 4 vCPUs (AMD EPYC).", "Together these used 4.2 vCPU-minutes."]}}